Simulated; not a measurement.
{"formula": "Cd5TeS4", "space_group": "R3m", "property": "piezoelectric response", "method": {"name": "r²SCAN+rVV10, from the Berry phases and stresses of strained cells, the Born charges and the vibrations at Γ, at 0 K, with the response to a field in r²SCAN", "program": "dft", "known_error": "In our tests of r²SCAN on three crystals like wurtzite, d₃₃ was 2 to 20% from the measured one, and a soft crystal's coefficients, or those whose electrons' and atoms' parts largely cancel, can be much further off."}, "notes": ["The coefficients are the independent ones of one domain, in Voigt's notation, with x along a and y in the plane of a and b. e is for a held strain, and d for a free crystal. Both change sign in the inverted crystal.", "The values leave out spin–orbit coupling.", "The remaining notes are on the crystal's structure and ground state.", "With spin–orbit coupling a gap in r²SCAN+rVV10 is usually too narrow, so it needn't be nearer the real one than the gap without."], "caution": "Some of these results are doubtful; see the notes after them.", "structure": {"cell": {"a": 4.226, "c": 51.896}, "sites": [["Cd", "3a", 0, 0, 0], ["Cd", "3a", 0, 0, 0.1909], ["Cd", "3a", 0, 0, 0.3966], ["Cd", "3a", 0, 0, 0.5883], ["Cd", "3a", 0, 0, 0.7938], ["Te", "3a", 0, 0, 0.6425], ["S", "3a", 0, 0, 0.0485], ["S", "3a", 0, 0, 0.2399], ["S", "3a", 0, 0, 0.4456], ["S", "3a", 0, 0, 0.8427]], "relaxed_in": "r²SCAN+rVV10", "starting_structure": "a calculated one from the Alexandria database"}, "values": {"largest_longitudinal_e_C_per_m2": null, "largest_longitudinal_d_pC_per_N": null, "largest_shear_d_pC_per_N": null, "size_of_hydrostatic_d_pC_per_N": null, "largest_longitudinal_g_mV_m_per_N": null, "largest_thickness_coupling_k2_percent": null, "largest_shear_thickness_coupling_k2_percent": null, "largest_clamped_film_e31f_C_per_m2": null, "largest_harvesting_figure_GPa": null, "e_C_per_m2": null, "d_pC_per_N": null}, "ground_state": {"method": "r²SCAN+rVV10", "program": "dft", "energy_above_hull_meV_per_atom": 33, "magnetic_order": "none"}, "notes_on_the_results": {"notes": ["The numbers that follow are only as calculated, and are too unsure to count as results. In r²SCAN+rVV10 the least direct gap is only 0.15 eV, under our limit of 0.3 eV, below which the response to a field may not be converged.", "Piezoelectric stress coefficients, with x along a and y in the plane of a and b: e₁₅ = −0.12, e₂₂ = −0.20, e₃₁ = −0.11 and e₃₃ = 0.38 C/m². Strain coefficients, for a free crystal, as calculated but too unsure to count: d₁₅ = −4.9, d₂₂ = −4.5, d₃₁ = −3.1 and d₃₃ = 7.2 pC/N.", "Elastic constants, with the atoms free and no field: C₁₁ = 84.1, C₁₂ = 46.5, C₁₃ = 41.5, C₃₃ = 89.4, C₄₄ = 12.2 and C₁₄ = −6.7 GPa.", "The longitudinal e is largest in size along c, at +0.38 C/m². Of that, −0.70 comes from the electrons with the atoms held, and +1.08 from the atoms' shifts, to which the vibration at 243 cm⁻¹ (79% S and 19% Cd, by kinetic energy) gives +0.79.", "A plate's most nearly longitudinal thickness vibration has a coupling k² of up to 1.9%, with the plate's normal along c. Along it, the static permittivity with the cell held is 9.5, and the stiffness against stretching is 89 GPa. A shear thickness vibration's k² is up to 3.4%, with the normal along (x, y, z) = (0.00, 0.59, 0.81). Its motion is along (x, y, z) = (0.00, 0.81, −0.58), with an e of 0.27 C/m² in size and a stiffness at zero field of 23.6 GPa. The static permittivity along that normal is 9.8.", "In a film that its substrate holds in the plane, the transverse coefficient e₃₁,f, which is the charge on its faces for a stretch in the plane, is up to 0.29 C/m² in size, with the film's normal along c. With that normal, e₃₁,f is −0.29 C/m² for any stretch in the plane. Of the −0.29, +0.68 comes from the electrons with the atoms held, and −0.97 from the atoms' shifts, to which the vibration at 243 cm⁻¹ (79% S and 19% Cd, by kinetic energy) gives −0.64. The harvesting figure e₃₁,f²/ε is up to 0.96 GPa, with the normal along c, where the film's relative permittivity is 9.7.", "In size, the largest longitudinal d is 7.2 pC/N, along c. The largest voltage coefficient g of a plate with electrodes on its faces, which is d over the free crystal's permittivity, both along its normal, is 81.7 mV m/N, along c. The largest shear coefficient of any cut is 11.3 pC/N in size, with the field along (x, y, z) = (0.00, 0.59, 0.81), and the shear in a plane that contains the field. The hydrostatic coefficient, which is the polarisation that an equal pressure on all sides gives, is 0.9 pC/N in size. For a field along the polar axis, in whichever sense gives the larger result, the least of the three principal strain coefficients is −3.1 pC/N.", "The remaining notes are on the crystal's structure and ground state.", "Another structure of this formula, one from the Materials Project in space group I-4m2, lies 10 meV per atom below the crystal.", "In r²SCAN+rVV10, a gap as narrow as this crystal's is often half the real one, or less."]}, "run_times": {"this_property": ["r²SCAN+rVV10 finite-difference Γ-point phonons with their ground state (10 atoms, 169 k-points): 2.1 min on 16 vCPUs (AMD EPYC).", "r²SCAN DFPT permittivity and Born charges with their ground state (10 atoms, 169 k-points, 2,888-point k-mesh for the density and further k-points of its own for the field's response): 1.9 min on 16 vCPUs (AMD EPYC).", "r²SCAN+rVV10 single point with Berry-phase polarisation, 5 runs (10 atoms, 11×11×11 k-mesh): 80 s to 5.2 min each on 16 vCPUs (AMD EPYC), summing to 17 min.", "Together these used 5.6 vCPU-hours."]}}